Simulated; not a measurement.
{"formula": "ZnMn3N2", "space_group": "P6_3/mmc", "property": "electric field gradients and quadrupole couplings", "method": {"name": "r²SCAN", "program": "dft", "known_error": "In our tests on 74 crystals, none a known magnet or with a U, 83 quadrupole couplings lay typically 10% from the measured ones, but small ones can be far off, and in four salts with nearly degenerate d orbitals Fe's Mössbauer splittings were mostly 1.6 to 3 times too large."}, "notes": ["The gradients are for atoms at rest. Vzz is the tensor's principal value of largest size. A coupling is the size of eQVzz/h, for the isotope's tabulated quadrupole moment Q (Stone, IAEA, INDC(NDS)-0833, 2021). A site's number counts its element's sites in the structure's order.", "The gradients are those of the magnetic state, whose order, uneven filling of the orbitals or slight distortion can give a site a gradient or an asymmetry that the structure's symmetry forbids. Where it makes a site's atoms differ, the largest is given. An NQR line leaves out the hyperfine field of that order, which would split it.", "The remaining notes are on the crystal's structure and ground state.", "r²SCAN can give a metal moments that are too large, or that the real one lacks, and can choose the wrong order.", "r²SCAN's large moments on Mn made several metals' volumes over 5% too large in our tests."], "caution": "Some of these results are doubtful; see the notes after them.", "values": {"sites": {"Zn": {"Vzz_1e21_V_per_m2": -5.3, "asymmetry": 0.01, "isotope": "67Zn", "quadrupole_coupling_size_MHz": 15.6, "highest_NQR_line_MHz": 4.69}, "Mn1": {"Vzz_1e21_V_per_m2": 1.47, "asymmetry": 0.29, "Vzz_axis": "towards a neighbouring N", "isotope": "55Mn", "quadrupole_coupling_size_MHz": 11.8, "highest_NQR_line_MHz": 3.47}, "Mn2": {"Vzz_1e21_V_per_m2": 0.83, "asymmetry": 0.25, "Vzz_axis": "at 73° to its shortest bond (to N)", "isotope": "55Mn", "quadrupole_coupling_size_MHz": 6.61, "highest_NQR_line_MHz": 1.96}, "N": {"Vzz_1e21_V_per_m2": -0.42, "asymmetry": 0.17, "isotope": "14N", "quadrupole_coupling_size_MHz": 0.209, "highest_NQR_line_MHz": 0.165}}}, "structure": {"cell": {"a": 2.913, "c": 17.974}, "sites": [["Zn", "2b", 0, 0, 0.25], ["Mn", "2a", 0, 0, 0], ["Mn", "4f", "1/3", "2/3", 0.1314], ["N", "4f", "1/3", "2/3", 0.5679]], "relaxed_in": "r²SCAN", "starting_structure": "a calculated one from the Open Quantum Materials Database"}, "ground_state": {"method": "r²SCAN", "program": "dft", "energy_above_hull_meV_per_atom": 38, "magnetic_order": "antiferromagnetic"}, "notes_on_the_results": {"notes": ["By Löwdin's projections, Mn1's d orbitals hold 5.40 electrons, and dxy + dx²−y² − (dxz + dyz)/2 − dz² is +0.17, with z along the axis of Vzz; Mn2's d orbitals hold 5.57 electrons, and dxy + dx²−y² − (dxz + dyz)/2 − dz² is +0.02, with z along the axis of Vzz. These counts move charge from anions to cations, so they compare only between sites with like neighbours, and to about 0.03 electron. A positive imbalance makes Vzz more positive, but uneven p orbitals, which aren't counted, often outweigh it.", "At Zn and N, a coarser mesh of k-points may change the gradient by up to a quarter, or by 0.04 × 10²¹ V/m² where it is small.", "The remaining notes are on the crystal's structure and ground state.", "In its magnetic order, a distortion strains the crystal by up to 1.5% and shifts atoms by up to 0.08 Å, which is averaged out in the structure that is given."]}, "run_times": {"this_property": ["r²SCAN single point with electric field gradients, 2 runs (24 atoms, spin-polarised): 40 s (336 k-points) and 83 s (726 k-points) on 16 vCPUs.", "r²SCAN single point (24 atoms, 336 k-points, spin-polarised): 54 s on 16 vCPUs (AMD EPYC).", "Together these used 47 vCPU-minutes."]}}